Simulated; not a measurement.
{"formula": "ScCrGe2", "space_group": "Pbam", "property": "relaxed structure and formation energy", "method": {"name": "r²SCAN", "program": "dft", "known_error": "On magnetic metals in our tests, it missed measured formation enthalpies by 0.08 eV per atom and volumes by 2% on average. Its competing phases and elements may have used any of our builds. Put on one zero, their energies agreed within 0.13 meV per atom in nine of ten, but about one magnetic run in fifty ended in another state."}, "notes": ["A learned potential took the relaxation's first steps, and DFT finished it. No distortion of lower symmetry was looked for, except any that an order of spins or orbitals brings, so the crystal may be unstable against one.", "The hull is built from a list of measured and predicted phases of these elements, in the same method. Most of those were relaxed by a learned potential and then loosely by DFT, which in a few left the potential's cell as it was.", "In our tests the cohesive energies of 22 transition metals missed by 0.4 eV per atom on average, and a compound carries its elements' errors in proportion.", "The states at the Fermi level are averaged over about 0.1 eV.", "A label such as Sc1 counts that element's sites, in the structure's order.", "Our list of phases has no other structure of this formula, so none was compared.", "r²SCAN puts the magnetic metals Cr, Fe and Co too low in energy beside many of their compounds, so one that has been made can seem unstable, most of all where that element is among its competing phases. In our tests, the formation energies of CoSb, Co₂P, Zr₂Co, HfCo₂, FeGe, FeSi and Cr₃Si lay about 0.1 to 0.2 eV per atom above measured ones, but those of Pt's alloys with Cr or Fe (CrPt₃, FePt, FePt₃ and Fe₃Pt) lay about as far below.", "r²SCAN can give a metal moments that are too large, or that the real one lacks, and can choose the wrong order."], "values": {"formation_energy_eV_per_atom": -0.509, "energy_above_hull_meV_per_atom": 0, "cohesive_energy_eV_per_atom": 4.33, "band_gap_eV": 0.0, "states_at_fermi_level_per_eV_per_atom": 0.37, "unenhanced_sommerfeld_coefficient_mJ_per_K2_per_mol_of_atoms": 0.88, "density_g_per_cm3": 6.02, "volume_Å3_per_atom": 16.71, "magnetic_order": "antiferromagnetic", "kind_of_order_is_decided_in_this_method": true, "net_moment_μB_per_formula_unit": 0.0, "dimensions_of_bonding": 3, "is_polar": false, "nearest_neighbours_Å": {"Cr–Ge": 2.47, "Ge–Ge": 2.49, "Sc–Ge": 2.76}, "neighbours": {"Sc1": "7 Ge at 2.76 to 3.05 Å, 6 Cr (2 at 3.15, 2 at 3.21 and 2 at 3.25 Å) and 4 Sc at 3.46 Å", "Sc2": "8 Ge at 2.77 to 2.95 Å, 4 Cr (1 at 3.18 and 3 at 3.21 Å) and 3 Sc (1 at 3.43 and 2 at 3.46 Å)", "Cr1": "6 Ge (2 at 2.58, 2 at 2.59 and 2 at 2.64 Å), 2 Cr at 2.70 Å and 4 Sc (2 at 3.15 and 2 at 3.21 Å) [distorted icosahedron]", "Cr2": "6 Ge at 2.47 to 2.62 Å, 1 Cr at 2.70 Å and 5 Sc (1 at 3.18, 3 at 3.21 and 1 at 3.25 Å) [distorted icosahedron]", "Ge1": "2 Cr at 2.50 Å, 2 Ge at 2.51 and 3.08 Å and 6 Sc (3 at 2.90, 1 at 2.91 and 2 at 2.92 Å)", "Ge2": "4 Cr (2 at 2.59 and 2 at 2.60 Å), 5 Sc at 2.77 to 3.05 Å and 1 Ge at 3.08 Å", "Ge3": "2 Cr at 2.47 Å, 1 Ge at 2.49 Å and 4 Sc (2 at 2.91 and 2 at 2.95 Å)", "Ge4": "4 Cr (2 at 2.58 and 2 at 2.62 Å), 2 Sc at 2.84 Å and 6 Ge at 3.09 to 3.27 Å", "Ge5": "1 Ge at 2.51 Å, 3 Cr (2 at 2.61 and 1 at 2.64 Å) and 3 Sc (1 at 2.76, 1 at 2.90 and 1 at 2.95 Å)"}, "lowest_mixture_of_other_formulas": [{"formula": "Sc7Cr5Ge9", "space_group": "Fmmm", "share_of_atoms": 0.583, "formation_energy_eV_per_atom": -0.636, "structure_is_from": "the Materials Project"}, {"formula": "Sc2Cr4Ge5", "space_group": "Ibam", "share_of_atoms": 0.306, "formation_energy_eV_per_atom": -0.365, "structure_is_by_analogy": true}, {"formula": "Ge", "share_of_atoms": 0.111}], "energy_above_that_mixture_meV_per_atom": -26}, "structure": {"cell": {"a": 9.626, "b": 10.372, "c": 8.036}, "sites": [["Sc", "4g", 0.1676, 0.18, 0], ["Sc", "8i", 0.1707, 0.4526, 0.2479], ["Cr", "4e", 0, 0, 0.2427], ["Cr", "8i", 0.08, 0.7508, 0.2524], ["Ge", "4g", 0.0391, 0.6154, 0], ["Ge", "4g", 0.1384, 0.8974, 0], ["Ge", "4h", 0.0406, 0.6139, 0.5], ["Ge", "4h", 0.1272, 0.909, 0.5], ["Ge", "8i", 0.1698, 0.1835, 0.3438]], "relaxed_in": "r²SCAN", "before_relaxation": {"source": "a calculated one from the Materials Project", "space_group": "Pbam", "cell": {"a": 9.422, "b": 10.127, "c": 8.173}, "sites": [["Sc", "4g", 0.1653, 0.1799, 0], ["Sc", "8i", 0.1699, 0.4539, 0.2443], ["Cr", "4e", 0, 0, 0.2449], ["Cr", "8i", 0.0813, 0.7549, 0.2494], ["Ge", "4g", 0.0406, 0.6204, 0], ["Ge", "4g", 0.1329, 0.9003, 0], ["Ge", "4h", 0.042, 0.6225, 0.5], ["Ge", "4h", 0.1262, 0.9071, 0.5], ["Ge", "8i", 0.169, 0.1823, 0.3403]]}}, "notes_on_the_results": {"notes": ["The formation energy is relative to hcp Sc (ferromagnetic in r²SCAN, unlike the real metal; the moments lower that metal by about 40 meV per Sc atom), antiferromagnetic bcc Cr and diamond Ge.", "The relaxed crystal is itself among the listed phases, one from the Materials Project, and the Materials Project or the COD lists a sample in its space group."]}, "run_times": {"relaxation_and_ground_state": ["The learned potential PET-OMat, first guess at the structure, which DFT may not use (48 atoms): 10 s on 4 vCPUs (Intel Xeon).", "r²SCAN single point, 67 runs: from 24 s (48 atoms, 72 k-points, light settings) to 5.5 min (96 atoms, 64 k-points, spin-polarised) on 16 vCPUs, summing to 1.9 h.", "r²SCAN relaxation, 5 runs (spin-polarised): from 81 s (48 atoms, 54 k-points, 6 steps) to 5.0 min (96 atoms, 24 k-points, 6 steps) on 16 vCPUs (AMD EPYC), summing to 19 min.", "r²SCAN single point with band energies (96 atoms, 64 k-points, bands at 66 k-points, spin-polarised): 12 min on 16 vCPUs (AMD EPYC).", "Together these used 39 vCPU-hours."]}}